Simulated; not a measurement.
{"formula": "Ca2Mg3Ir2", "space_group": "C2/m", "property": "optical response and colour of a metal", "method": {"name": "r²SCAN", "program": "dft", "known_error": "In our tests on 21 metals, its reflectance near 633 nm missed the measured one by 4 percentage points in the median, but by 19 to 28 in copper, TiN and AuAl₂, and in an earlier test by 38 in VN."}, "notes": ["The spectrum is that of independent particles, without local fields or spin–orbit coupling. The free electrons' damping isn't calculated, but taken as 0.1 eV. The transitions between bands are smeared by 0.1 eV, and their lifetimes, which would smooth peaks and dips, are left out.", "A reflectance is a flat surface's at normal incidence, and the colour is that of its mirror reflection in daylight. They and ε are means over polarisations. The film is free-standing and has that mean ε, and the sunlight is AM1.5G. The sphere is far smaller than the wavelength, and a value for a range is a mean over photon energy.", "The lowest plasmon is taken as the first energy at which ε₁ rises through zero with an ε₂ under 2, or under 5 if that zero is sharp. The strongest peak of energy loss can lie far higher. Over 8 eV ε₁ often grazes zero, so the plasmon can be many eV wide, and another zero could have counted. Its energy hasn't been tested against measurement."], "values": {"unscreened_plasma_energy_of_free_electrons_eV": 3.73, "least_unscreened_plasma_energy_over_polarisations_eV": 3.22, "polarisation_of_plasmon_and_onset": "in the direction in which the crystal conducts best", "lowest_plasmon_eV": 8.54, "interband_onset_eV": null, "reflectance_percent": {"450 nm": 49, "550 nm": 54, "633 nm": 59, "650 nm": 60}, "permittivity_at_633_nm": {"ε1": -6.5, "ε2": 14}, "interband_ε2": {"0.5 eV": 60, "0.75 eV": 54, "1 eV": 34, "1.25 eV": 22, "1.5 eV": 22, "2 eV": 13, "3 eV": 9.3, "5 eV": 4.0}, "plasmonic_quality_−ε1/ε2_at_633_nm": 0.47, "colour_CIELAB": {"L*": 79, "a*": 2, "b*": 6, "C*": 6}, "sunlight_absorbed_by_an_opaque_piece_percent": 40, "daylight_through_a_10_nm_film_percent": 35, "width_of_hyperbolic_range_eV": 0.0, "absorption_of_a_small_sphere_in_water_um2_per_um3": {"400 to 700 nm": 23, "700 to 1350 nm": 6.0}, "mean_interband_ε2_from_800_to_2500_nm": 37}, "structure": {"cell": {"a": 10.354, "b": 4.257, "c": 7.482, "beta": 113.86}, "sites": [["Ca", "4i", 0.3543, 0, 0.2056], ["Mg", "2a", 0, 0, 0], ["Mg", "4i", 0.1461, 0, 0.4336], ["Ir", "4i", 0.3593, 0, 0.7981]], "relaxed_in": "r²SCAN", "starting_structure": "a calculated one from the Alexandria database"}, "ground_state": {"method": "r²SCAN", "program": "dft", "energy_above_hull_meV_per_atom": 34, "magnetic_order": "none"}, "notes_on_the_results": {"notes": ["The free electrons' plasma energy is 3.73 eV (4.0 along b, 3.9 at 38° from a and 3.2 at 15° from c). The plasmon is given for light polarised in the direction in which the crystal conducts best. With the transitions between bands, the lowest plasmon lies at 8.54 eV, where that polarisation's ε₁ rises through zero and ε₂, with the free electrons' part, is 1.5.", "For light polarised in the direction in which the crystal conducts best, the ε₂ of the transitions between bands is already over 1 at 0.3 eV, the lowest energy that is looked at, so no onset is given. A clear window, in which it stays under 1 just above the plasmon, is looked for only where the plasmon lies under 5 eV.", "At 633 nm, by axis, ε is −10 + 17i along b, −8.8 + 12i at 50° from c and −0.61 + 13i at 26° from a. Depending on the polarisation, the reflectance runs from 47 to 65%, a contrast of 18 points.", "The absorption of a small sphere of it in water has no strong, clear peak between 0.5 and 5 eV, but rises to 115 μm² per μm³ by 5 eV. The sphere's plasmon needs ε₁ near −3.5 and a small ε₂.", "From 2.62 eV to 4.18 eV, ε₁ is negative for one polarisation and positive for another, and that is the widest of several such stretches. But to count as hyperbolic it has to be larger in size than ε₂ in both, and no such range is 0.05 eV wide. Within that stretch it comes nearest at 3.68 eV, where ε is −4.5 + 5.9i at 41° from c and 1.6 + 8.2i at 17° from a."]}, "run_times": {"this_property": ["r²SCAN single point with independent-particle optics (7 atoms, 400 k-points, 200-point k-mesh for the optics, 107 bands, k·p interpolation between the k-points): 83 s on 4 vCPUs (AMD EPYC)."]}}